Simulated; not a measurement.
{"material": "amorphous SiO₂/largely crystalline HfO₂ with an oxide layer of 75% Ba and 25% Ca", "family": "dipole layers between amorphous silica and largely crystalline hafnia", "design": {"dopant": "Ca", "codopant": "Ba", "share": 75}, "added_cations_1e14_per_cm2": {"Ba": 5.44, "Ca": 1.81}, "method": "Learned potentials made this structure. NEP89 quenched the two films, and PET-MAD relaxed them, and then, with every mass set to 25 u, melted the middle of the stack at 5000 K, held it at 3200 K for 4.5 ps, cooled it to 1400 K in 9 ps and then to 100 K, and relaxed it. r²SCAN at 500 eV (PAW, Γ point, dipole correction) then relaxed it for up to 12 steps, towards 0.12 eV/Å. Atoms tagged 0 stayed where the potentials put them, and those tagged 2 moved as one body. The undoped stacks' and crystalline oxides' values were calculated beforehand in the DFT code, with the same PAW files. A threshold shift is the vacuum step of a blank, which is the same stack with a layer of HfO₂, less this stack's.", "check_against_measurements": "This method missed its check: for six elements, differences between mean shifts were 0.32 V off, where 0.25 was allowed and predicting no change gives 0.44. That supports a large change's direction, and not its size. The other quantities are unchecked. No measured shift was compared for Ba. No measured shift was compared for Ca.", "limits": "There is no silicon channel, gate metal or fixed charge, and the layer was put at the interface by hand. The potentials have no explicit long-range electrostatics. PET-MAD's energies favour large dipoles more than r²SCAN's do, so it probably exaggerates differences between layers. The slab's free faces can set its gap. The melt's height is fixed by an assumed volume for each oxide, which the added thickness mostly repeats.", "note": "This is one small glass. Its step scatters from glass to glass by 0.6 to 1.2 V, depending on the layer, so only the mean of many is a prediction. A state's shares are as the DFT code divides it among the atoms, and another division would give other shares.", "zero_of_the_shifts": "The blank only adds HfO₂ to HfO₂, which should shift nothing, yet its vacuum step lies 0.26 ± 0.05 V from that of the stack with no layer, for an unknown cause. So the zero of these shifts is unsure by about that much, and those from the blank were mostly more negative than the measured ones.", "threshold_shift_of_all_cells_V": {"mean": -1.33, "standard_error": 0.085, "cells": 128, "mean_from_the_stack_with_no_layer": -1.065}, "r2SCAN": {"vacuum_step_hafnia_less_silica_eV": 0.812, "slab_gap_eV": 3.184, "highest_filled_state_shares": {"O": 0.94, "Si": 0.0, "Hf": 0.05, "Ba": 0.0, "Ca": 0.0}, "lowest_empty_state_shares": {"O": 0.69, "Si": 0.24, "Hf": 0.0, "Ba": 0.05, "Ca": 0.02}, "threshold_shift_V": -1.359, "largest_force_left_eV_per_angstrom": 0.214, "dopants": {"Ba": {"effective_coordination_number": 4.88, "oxygen_bond_angstrom": 2.663, "share_of_its_oxygens_on_Si": 0.46, "share_of_its_oxygens_on_Hf": 0.62}, "Ca": {"effective_coordination_number": 4.52, "oxygen_bond_angstrom": 2.331, "share_of_its_oxygens_on_Si": 0.62, "share_of_its_oxygens_on_Hf": 0.5}}, "Si_O_Si_bridges": 43, "oxygens_on_one_Si": 10, "O_O_bonds": 0}, "structure_from_the_learned_potentials": {"cell_angstrom": [10.5, 10.5, 30.0], "elements": "O O Si Si O O O O O Si O O O Si Si Si O O Si O Si O O Si O Si O Si O O O O O O O Si Si O Si O Si Si Si O O O Si Si O Si O O O O Si O O Si O O O O O O Si O O O O O Si O Hf O O O O Hf Hf Hf O O O O O Hf O Hf O Hf O O O O Hf Hf O O Hf O O O Hf Hf Hf O O O O Hf O O Hf O O Hf Hf O O O O O O O O Hf O Hf O O O O Hf O O O Hf Hf O Hf O O Hf O Ba Ba O Ba Ba O O O Ba Ca O O O Ca O Ba", "tags": "0101110001010011111010110011101101100000001000010100000110111011010100112212122211112121211122221212111212221122211211221221111211121221222112121111111111111111", "positions_angstrom": [[4.548, 9.423, 6.531], [9.818, 3.462, 9.637], [1.286, 8.733, 9.14], [0.511, 2.369, 10.07], [0.229, 1.132, 16.869], [4.236, 0.112, 10.374], [8.358, 1.677, 8.701], [8.595, 7.397, 7.994], [8.01, 4.345, 7.806], [4.896, 6.634, 10.467], [7.079, 8.586, 6.041], [10.307, 1.214, 11.04], [4.397, 6.359, 8.918], [4.321, 5.8, 7.421], [5.087, 9.523, 11.262], [2.999, 10.236, 13.382], [8.715, 8.749, 10.132], [3.25, 4.42, 15.768], [2.253, 4.073, 14.545], [0.946, 1.65, 8.683], [9.318, 7.405, 9.417], [2.76, 8.645, 8.452], [6.117, 1.615, 9.967], [0.144, 2.466, 15.952], [8.089, 6.135, 5.815], [7.242, 4.876, 6.462], [7.796, 7.546, 12.285], [4.462, 1.668, 9.956], [5.331, 8.211, 10.391], [6.336, 0.711, 5.559], [8.14, 4.918, 12.6], [3.364, 3.776, 13.352], [6.229, 2.314, 7.598], [6.701, 9.908, 11.686], [3.692, 1.184, 13.387], [0.662, 1.818, 7.072], [0.393, 9.435, 6.465], [3.767, 2.085, 8.533], [6.037, 2.273, 6.001], [2.039, 2.406, 6.496], [8.977, 3.139, 8.27], [6.831, 1.205, 8.599], [0.328, 10.315, 11.689], [0.237, 0.528, 6.166], [6.647, 10.227, 7.978], [4.456, 2.57, 5.86], [3.451, 2.866, 7.115], [8.092, 8.996, 11.625], [1.895, 8.942, 6.023], [4.286, 2.561, 12.792], [9.952, 2.892, 6.987], [6.951, 3.549, 5.489], [3.434, 4.455, 7.398], [9.718, 8.455, 5.872], [8.378, 7.651, 6.407], [4.177, 2.653, 11.174], [1.619, 3.102, 10.864], [3.227, 8.516, 6.878], [9.384, 9.767, 12.332], [1.378, 2.733, 14.858], [1.467, 10.449, 12.8], [3.613, 6.975, 6.551], [5.779, 2.768, 13.33], [3.772, 6.388, 11.551], [6.135, 9.835, 6.48], [8.933, 6.167, 10.386], [0.512, 7.299, 9.316], [4.867, 7.468, 17.644], [0.296, 9.447, 8.078], [5.799, 5.492, 6.855], [7.743, 6.049, 11.554], [1.119, 9.415, 10.58], [1.417, 0.292, 22.981], [5.251, 9.046, 22.502], [9.424, 7.523, 20.2], [0.048, 0.296, 24.454], [1.698, 7.202, 20.856], [9.254, 2.042, 24.081], [1.416, 7.292, 22.98], [9.254, 9.04, 24.084], [4.696, 2.853, 19.713], [6.313, 5.847, 10.803], [9.428, 9.668, 18.358], [9.253, 2.537, 15.072], [5.297, 7.295, 24.46], [6.5, 7.768, 16.359], [8.108, 0.292, 24.51], [5.798, 7.163, 19.442], [2.528, 2.042, 22.698], [8.58, 5.763, 20.571], [4.645, 5.413, 19.305], [6.159, 9.575, 15.862], [0.049, 7.295, 24.455], [8.108, 3.792, 24.508], [4.001, 9.041, 24.085], [6.665, 7.292, 22.986], [4.115, 7.566, 20.458], [0.001, 5.548, 22.497], [3.269, 1.8, 20.423], [7.776, 2.042, 22.698], [1.738, 9.318, 18.745], [7.334, 2.204, 18.684], [3.726, 5.779, 17.238], [1.416, 3.792, 22.981], [8.281, 9.151, 20.087], [8.108, 7.291, 24.511], [5.297, 0.294, 24.459], [7.777, 5.543, 22.697], [5.582, 4.358, 17.066], [6.171, 3.853, 18.883], [7.779, 9.041, 22.698], [5.297, 3.794, 24.46], [4.0, 5.542, 24.086], [2.061, 1.926, 18.825], [4.021, 0.012, 19.907], [4.001, 2.041, 24.087], [0.847, 3.697, 18.884], [7.059, 7.38, 20.977], [0.002, 9.046, 22.498], [5.25, 5.547, 22.503], [9.989, 2.311, 19.403], [0.048, 3.793, 24.453], [2.856, 3.793, 24.508], [6.966, 8.602, 18.565], [2.023, 3.827, 20.808], [8.237, 1.878, 20.465], [7.408, 3.796, 20.865], [6.666, 0.291, 22.987], [7.034, 0.286, 20.849], [0.262, 3.812, 16.915], [7.242, 5.682, 19.037], [2.856, 0.292, 24.509], [2.736, 9.084, 20.456], [0.001, 2.047, 22.496], [2.53, 9.042, 22.694], [1.635, 0.318, 20.904], [9.253, 5.542, 24.083], [6.665, 3.792, 22.986], [5.25, 2.047, 22.502], [2.989, 5.692, 20.502], [9.504, 0.218, 20.566], [2.855, 7.292, 24.508], [0.382, 0.441, 19.042], [2.528, 5.542, 22.696], [9.439, 5.37, 14.929], [8.119, 2.307, 12.54], [5.286, 6.599, 15.187], [1.493, 5.43, 11.293], [3.718, 10.011, 17.066], [8.363, 7.189, 16.118], [1.429, 5.35, 13.987], [2.867, 9.457, 14.744], [0.187, 7.329, 17.914], [5.423, 4.415, 14.892], [4.065, 9.275, 12.507], [2.499, 7.039, 16.42], [2.207, 5.362, 18.625], [3.273, 7.244, 14.322], [10.02, 5.01, 19.497], [8.007, 0.592, 16.728]]}, "structure_after_r2SCAN": {"cell_angstrom": [10.5, 10.5, 30.0], "elements": "O O Si Si O O O O O Si O O O Si Si Si O O Si O Si O O Si O Si O Si O O O O O O O Si Si O Si O Si Si Si O O O Si Si O Si O O O O Si O O Si O O O O O O Si O O O O O Si O Hf O O O O Hf Hf Hf O O O O O Hf O Hf O Hf O O O O Hf Hf O O Hf O O O Hf Hf Hf O O O O Hf O O Hf O O Hf Hf O O O O O O O O Hf O Hf O O O O Hf O O O Hf Hf O Hf O O Hf O Ba Ba O Ba Ba O O O Ba Ca O O O Ca O Ba", "tags": "0101110001010011111010110011101101100000001000010100000110111011010100112212122211112121211122221212111212221122211211221221111211121221222112121111111111111111", "positions_angstrom": [[4.548, 9.423, 6.531], [9.842, 3.49, 9.604], [1.286, 8.733, 9.14], [0.488, 2.367, 10.069], [0.108, 1.674, 16.934], [4.213, 0.215, 10.408], [8.358, 1.677, 8.701], [8.595, 7.397, 7.994], [8.01, 4.345, 7.806], [4.865, 6.716, 10.462], [7.079, 8.586, 6.041], [10.227, 1.223, 10.987], [4.397, 6.359, 8.918], [4.321, 5.8, 7.421], [5.068, 9.601, 11.266], [2.987, 10.429, 13.336], [8.706, 8.773, 10.112], [3.277, 4.996, 15.605], [2.244, 4.444, 14.494], [0.946, 1.65, 8.683], [9.311, 7.418, 9.426], [2.76, 8.645, 8.452], [6.122, 1.643, 9.956], [0.078, 2.977, 16.001], [8.089, 6.135, 5.815], [7.242, 4.876, 6.462], [7.81, 7.601, 12.282], [4.472, 1.756, 9.978], [5.265, 8.3, 10.361], [6.336, 0.711, 5.559], [8.104, 4.982, 12.61], [3.282, 3.978, 13.284], [6.229, 2.314, 7.598], [6.696, 9.943, 11.656], [3.657, 1.377, 13.253], [0.662, 1.818, 7.072], [0.393, 9.435, 6.465], [3.767, 2.085, 8.533], [6.037, 2.273, 6.001], [2.039, 2.406, 6.496], [8.977, 3.139, 8.27], [6.831, 1.205, 8.599], [0.308, 10.36, 11.657], [0.237, 0.528, 6.166], [6.647, 10.227, 7.978], [4.456, 2.57, 5.86], [3.451, 2.866, 7.115], [8.089, 9.043, 11.607], [1.895, 8.942, 6.023], [4.254, 2.784, 12.757], [9.952, 2.892, 6.987], [6.951, 3.549, 5.489], [3.434, 4.455, 7.398], [9.718, 8.455, 5.872], [8.378, 7.651, 6.407], [4.233, 2.844, 11.12], [1.609, 3.047, 10.894], [3.227, 8.516, 6.878], [9.395, 9.774, 12.316], [1.367, 3.155, 14.941], [1.453, 10.578, 12.738], [3.613, 6.975, 6.551], [5.717, 3.008, 13.358], [3.7, 6.491, 11.499], [6.135, 9.835, 6.48], [8.905, 6.189, 10.389], [0.512, 7.299, 9.316], [5.222, 7.748, 17.218], [0.296, 9.447, 8.078], [5.799, 5.492, 6.855], [7.711, 6.103, 11.562], [1.108, 9.44, 10.563], [1.251, 1.006, 22.918], [5.086, 9.761, 22.439], [9.295, 8.203, 20.242], [-0.118, 1.01, 24.391], [1.712, 7.909, 20.819], [9.088, 2.756, 24.019], [1.25, 8.007, 22.917], [9.088, 9.755, 24.021], [4.609, 3.589, 19.668], [6.281, 5.943, 10.805], [9.366, 10.265, 18.44], [9.222, 3.005, 15.067], [5.131, 8.009, 24.397], [6.512, 8.143, 15.725], [7.942, 1.006, 24.447], [5.857, 7.89, 19.188], [2.362, 2.756, 22.635], [8.483, 6.441, 20.545], [4.65, 6.087, 19.254], [6.188, 10.014, 15.507], [-0.117, 8.009, 24.392], [7.942, 4.507, 24.446], [3.835, 9.755, 24.022], [6.499, 8.007, 22.923], [3.999, 8.363, 19.848], [-0.165, 6.262, 22.434], [3.191, 2.526, 20.397], [7.61, 2.757, 22.635], [1.669, 10.004, 18.731], [7.283, 2.864, 18.663], [3.749, 6.202, 17.252], [1.25, 4.507, 22.918], [8.171, 9.871, 20.168], [7.942, 8.006, 24.448], [5.131, 1.008, 24.396], [7.611, 6.258, 22.634], [5.53, 4.895, 16.984], [6.148, 4.517, 18.862], [7.613, 9.756, 22.635], [5.131, 4.508, 24.398], [3.834, 6.256, 24.024], [1.97, 2.641, 18.806], [3.949, 0.767, 19.916], [3.835, 2.755, 24.024], [0.761, 4.366, 18.89], [6.875, 8.017, 20.899], [-0.164, 9.761, 22.435], [5.084, 6.261, 22.44], [9.909, 3.003, 19.399], [-0.118, 4.508, 24.39], [2.69, 4.507, 24.446], [6.794, 9.567, 18.653], [1.932, 4.563, 20.763], [8.164, 2.583, 20.467], [7.285, 4.512, 20.806], [6.5, 1.006, 22.924], [6.928, 1.023, 20.835], [0.195, 4.376, 16.878], [7.26, 6.354, 18.908], [2.69, 1.006, 24.446], [2.7, 9.811, 20.429], [-0.165, 2.761, 22.433], [2.364, 9.757, 22.631], [1.535, 1.034, 20.855], [9.087, 6.256, 24.02], [6.499, 4.507, 22.923], [5.084, 2.762, 22.44], [2.969, 6.39, 20.437], [9.403, 0.932, 20.575], [2.689, 8.006, 24.445], [0.31, 1.114, 19.048], [2.363, 6.257, 22.633], [9.437, 5.787, 14.872], [8.11, 2.408, 12.791], [5.504, 6.972, 14.477], [1.493, 5.419, 11.258], [3.75, 10.134, 17.05], [8.398, 7.724, 15.898], [1.41, 5.683, 13.86], [2.854, 9.714, 14.718], [0.114, 7.994, 17.993], [5.448, 4.781, 14.785], [4.038, 9.394, 12.509], [2.705, 7.587, 16.41], [2.178, 5.982, 18.588], [3.285, 7.49, 14.199], [9.958, 5.726, 19.472], [7.834, 0.985, 16.864]]}, "run_times": ["melt and quench of 2 cells with the learned potential PET-MAD, 64 runs (160 atoms): 2,040 to 4,809 s each on 4 vCPUs (AMD EPYC, Intel Xeon).", "r²SCAN relaxation, 128 runs (160 atoms): 93 to 1,182 s each on 16 vCPUs (AMD EPYC, Intel Xeon).", "HSE06 single point, 4 runs (160 atoms): 399 to 710 s each on 16 vCPUs (AMD EPYC, Intel Xeon)."]}